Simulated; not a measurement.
{"material": "amorphous SiO₂/largely crystalline HfO₂ with an oxide layer of 50% Ra and 50% Yb", "family": "dipole layers between amorphous silica and largely crystalline hafnia", "design": {"dopant": "Yb", "codopant": "Ra", "share": 50}, "added_cations_1e14_per_cm2": {"Ra": 3.63, "Yb": 3.63}, "method": "Learned potentials made this structure. NEP89 quenched the two films, and PET-MAD relaxed them, and then, with every mass set to 25 u, melted the middle of the stack at 5000 K, held it at 3200 K for 4.5 ps, cooled it to 1400 K in 9 ps and then to 100 K, and relaxed it. r²SCAN in VASP at 420 eV (PAW, Γ point, dipole correction) then relaxed it for up to 12 steps, towards 0.12 eV/Å. Atoms tagged 0 stayed where the potentials put them, and those tagged 2 moved as one body. A threshold shift is the vacuum step of a blank, which is the same stack with a layer of HfO₂, less this stack's. The learned potential is poor for open 4f shells, so it melted Lu in place of Yb, and only the DFT relaxation tells the two apart. There Yb is trivalent, with its 4f electrons held in the core, so their levels are left out of the gap. Our DFT code has no PAW file of Eu, Gd or Yb with 4f in the core, so VASP calculated these cells. The undoped ones are our DFT code's.", "check_against_measurements": "This method missed its check: for six elements, differences between mean shifts were 0.32 V off, where 0.25 was allowed and predicting no change gives 0.44. That supports a large change's direction, and not its size. The other quantities are unchecked. No measured shift was compared for Ra. No measured shift was compared for Yb.", "limits": "There is no silicon channel, gate metal or fixed charge, and the layer was put at the interface by hand. The potentials have no explicit long-range electrostatics. PET-MAD's energies favour large dipoles more than r²SCAN's do, so it probably exaggerates differences between layers. The slab's free faces can set its gap. The melt's height is fixed by an assumed volume for each oxide, which the added thickness mostly repeats.", "note": "This is one small glass. Its step scatters from glass to glass by 0.6 to 1.2 V, depending on the layer, so only the mean of many is a prediction. A state's shares are of its weight inside VASP's PAW spheres, and another division would give other shares.", "zero_of_the_shifts": "The blank only adds HfO₂ to HfO₂, which should shift nothing, yet its vacuum step lies 0.26 ± 0.05 V from that of the stack with no layer, for an unknown cause. So the zero of these shifts is unsure by about that much, and those from the blank were mostly more negative than the measured ones.", "threshold_shift_of_all_cells_V": {"mean": -0.791, "standard_error": 0.085, "cells": 128, "mean_from_the_stack_with_no_layer": -0.526}, "r2SCAN": {"vacuum_step_hafnia_less_silica_eV": -1.431, "slab_gap_eV": 4.197, "highest_filled_state_shares": {"O": 0.83, "Si": 0.0, "Hf": 0.06, "Ra": 0.02, "Yb": 0.1}, "lowest_empty_state_shares": {"O": 0.15, "Si": 0.0, "Hf": 0.85, "Ra": 0.0, "Yb": 0.0}, "threshold_shift_V": 0.456, "largest_force_left_eV_per_angstrom": 0.107, "dopants": {"Ra": {"effective_coordination_number": 6.62, "oxygen_bond_angstrom": 2.837, "share_of_its_oxygens_on_Si": 0.43, "share_of_its_oxygens_on_Hf": 0.74}, "Yb": {"effective_coordination_number": 4.6, "oxygen_bond_angstrom": 2.165, "share_of_its_oxygens_on_Si": 0.78, "share_of_its_oxygens_on_Hf": 0.39}}, "Si_O_Si_bridges": 38, "oxygens_on_one_Si": 20, "O_O_bonds": 0}, "structure_from_the_learned_potentials": {"cell_angstrom": [10.5, 10.5, 30.0], "elements": "O O O O O O Si O Si Si Si O O O O O Si Si Si O O O O O O Si Si Si O O O Si O O O O Si O O O O Si O O O O Si Si O O Si Si O O Si O O O O O Si Si Si Si O O O Si O O O Si O O Hf O O Hf O Hf O O O Hf O Hf O O O O Hf O Hf Hf Hf Hf O O O O O O Hf O O O Hf O Hf O O O O Hf O O Hf Hf O O O Hf O O Hf O Hf O O O Hf Hf O O O Hf Hf O O O O Hf O O Ra O Yb O Yb O O O O O Yb Yb Ra O Ra O Ra O", "tags": "101110011011010001010010011000100001011110010000100011110011111001010101211122122221221112212111211211222111121122221212211221122111221221112221111111111111111111", "positions_angstrom": [[7.801, 2.526, 10.122], [5.072, 6.774, 6.634], [4.332, 7.177, 10.047], [0.412, 4.029, 12.426], [0.865, 9.976, 10.182], [7.881, 7.636, 6.297], [1.552, 8.604, 6.639], [8.649, 4.936, 12.533], [3.207, 5.992, 9.775], [4.148, 9.952, 6.472], [7.483, 9.696, 11.278], [2.313, 8.539, 11.776], [2.979, 3.093, 6.541], [5.053, 4.571, 12.704], [3.766, 5.393, 8.364], [9.77, 1.144, 8.728], [4.413, 2.364, 6.772], [5.687, 7.93, 15.836], [8.202, 1.289, 9.132], [3.285, 4.735, 10.813], [1.189, 4.68, 8.123], [5.832, 3.13, 6.464], [4.795, 9.148, 15.195], [2.469, 7.542, 7.504], [9.342, 5.638, 5.576], [1.667, 7.317, 12.695], [2.16, 10.059, 11.178], [9.357, 4.074, 6.022], [6.7, 7.83, 8.488], [0.802, 9.751, 7.503], [2.699, 6.029, 12.987], [0.252, 5.694, 8.984], [4.373, 0.968, 5.924], [9.897, 6.681, 7.983], [2.63, 5.498, 6.041], [6.616, 5.874, 10.295], [3.447, 0.871, 8.926], [9.495, 3.915, 15.524], [1.702, 0.575, 12.422], [6.784, 0.717, 14.681], [1.594, 6.413, 9.778], [7.42, 2.819, 6.744], [1.883, 1.278, 8.742], [6.444, 8.48, 10.997], [0.444, 3.66, 5.934], [4.423, 2.023, 8.361], [1.805, 4.212, 6.666], [0.62, 0.262, 8.742], [6.704, 0.442, 12.093], [3.784, 10.035, 8.064], [9.432, 7.019, 6.443], [6.34, 7.835, 6.911], [8.724, 9.243, 12.215], [9.822, 5.126, 10.171], [6.012, 7.312, 9.931], [2.881, 3.145, 12.966], [8.34, 2.939, 5.336], [7.462, 1.465, 7.678], [5.491, 6.389, 15.3], [3.453, 0.285, 10.484], [7.366, 1.295, 13.28], [10.08, 5.25, 11.772], [3.455, 4.609, 12.413], [3.541, 6.37, 7.089], [8.438, 3.956, 7.42], [7.856, 10.359, 9.839], [2.795, 9.296, 5.766], [8.56, 3.37, 16.805], [5.598, 9.187, 6.346], [0.75, 2.053, 14.258], [0.24, 7.899, 5.9], [2.182, 1.779, 13.542], [7.846, 3.093, 22.646], [1.52, 1.581, 19.978], [2.471, 6.373, 20.551], [6.802, 4.589, 20.266], [7.845, 10.094, 22.646], [4.007, 1.339, 23.143], [8.782, 6.635, 18.806], [1.342, 6.588, 24.238], [7.89, 1.341, 24.603], [10.374, 6.59, 22.844], [10.373, 3.09, 22.846], [8.14, 3.147, 20.451], [2.637, 4.839, 24.614], [1.342, 3.088, 24.238], [0.628, 9.585, 20.144], [3.356, 6.789, 18.864], [3.927, 1.295, 21.022], [7.889, 4.84, 24.601], [6.596, 3.088, 24.232], [3.432, 8.332, 20.968], [9.259, 4.839, 23.13], [2.777, 3.044, 20.462], [4.89, 0.798, 15.421], [7.836, 10.284, 20.456], [0.196, 1.338, 24.659], [9.083, 3.672, 18.398], [8.572, 9.882, 18.615], [5.45, 1.338, 24.664], [3.965, 2.76, 18.847], [6.856, 1.746, 19.703], [1.342, 10.088, 24.239], [0.195, 4.84, 24.66], [2.596, 6.592, 22.657], [4.867, 2.783, 15.452], [10.405, 5.266, 18.86], [9.272, 4.843, 20.933], [5.043, 1.08, 19.116], [10.372, 10.088, 22.847], [7.238, 2.946, 13.331], [3.482, 10.104, 18.893], [5.12, 10.088, 22.851], [6.596, 6.587, 24.232], [2.637, 1.342, 24.615], [5.449, 8.337, 24.664], [4.697, 8.348, 19.272], [9.26, 1.339, 23.131], [9.04, 1.348, 21.011], [2.594, 3.093, 22.655], [7.847, 6.592, 22.645], [7.745, 6.415, 20.548], [1.571, 4.509, 19.732], [2.637, 8.341, 24.612], [4.009, 8.338, 23.141], [8.681, 8.389, 20.897], [10.027, 8.409, 19.056], [5.449, 4.838, 24.663], [7.888, 8.34, 24.6], [0.486, 5.852, 17.147], [2.338, 10.313, 20.586], [9.623, 3.172, 13.681], [0.195, 8.337, 24.66], [5.12, 3.088, 22.851], [9.003, 1.291, 13.179], [6.596, 10.087, 24.233], [9.26, 8.338, 23.13], [0.635, 6.886, 19.937], [0.499, 8.827, 17.421], [6.034, 7.1, 19.969], [5.121, 6.588, 22.849], [4.007, 4.838, 23.142], [2.594, 10.094, 22.656], [3.758, 4.846, 21.039], [2.419, 7.57, 16.334], [1.108, 8.124, 13.993], [7.872, 10.317, 16.514], [8.683, 1.78, 16.732], [5.928, 4.31, 14.678], [5.116, 7.895, 17.38], [7.251, 8.328, 15.926], [5.926, 9.859, 19.993], [7.195, 4.161, 16.514], [5.636, 0.579, 17.248], [6.987, 4.127, 11.247], [10.252, 9.998, 13.429], [9.307, 6.926, 15.35], [0.255, 6.672, 12.138], [0.74, 0.965, 17.313], [3.042, 0.921, 14.603], [5.302, 4.959, 18.206], [9.564, 9.874, 15.33]]}, "structure_after_r2SCAN": {"cell_angstrom": [10.5, 10.5, 30.0], "elements": "O O O O O O Si O Si Si Si O O O O O Si Si Si O O O O O O Si Si Si O O O Si O O O O Si O O O O Si O O O O Si Si O O Si Si O O Si O O O O O Si Si Si Si O O O Si O O O Si O O Hf O O Hf O Hf O O O Hf O Hf O O O O Hf O Hf Hf Hf Hf O O O O O O Hf O O O Hf O Hf O O O O Hf O O Hf Hf O O O Hf O O Hf O Hf O O O Hf Hf O O O Hf Hf O O O O Hf O O Ra O Yb O Yb O O O O O Yb Yb Ra O Ra O Ra O", "tags": "101110011011010001010010011000100001011110010000100011110011111001010101211122122221221112212111211211222111121122221212211221122111221221112221111111111111111111", "positions_angstrom": [[7.803, 2.526, 10.107], [5.072, 6.774, 6.634], [4.303, 7.197, 10.008], [0.38, 4.008, 12.348], [0.872, 9.982, 10.181], [7.881, 7.636, 6.297], [1.552, 8.604, 6.639], [8.614, 4.95, 12.483], [3.191, 6.001, 9.766], [4.148, 9.952, 6.472], [7.434, 9.697, 11.229], [2.319, 8.512, 11.728], [2.979, 3.093, 6.541], [5.035, 4.572, 12.65], [3.766, 5.393, 8.364], [9.77, 1.144, 8.728], [4.413, 2.364, 6.772], [5.727, 8.006, 15.668], [8.202, 1.289, 9.132], [3.251, 4.741, 10.792], [1.189, 4.68, 8.123], [5.832, 3.13, 6.464], [4.793, 9.198, 15.024], [2.469, 7.542, 7.504], [9.342, 5.638, 5.576], [1.643, 7.312, 12.655], [2.18, 10.043, 11.168], [9.357, 4.074, 6.022], [6.7, 7.83, 8.488], [0.802, 9.751, 7.503], [2.665, 6.016, 12.979], [0.252, 5.694, 8.984], [4.373, 0.968, 5.924], [9.897, 6.681, 7.983], [2.63, 5.498, 6.041], [6.564, 5.875, 10.266], [3.447, 0.871, 8.926], [9.503, 4.037, 15.377], [1.736, 0.557, 12.417], [6.803, 0.721, 14.561], [1.583, 6.426, 9.757], [7.42, 2.819, 6.744], [1.883, 1.278, 8.742], [6.381, 8.493, 10.974], [0.444, 3.66, 5.934], [4.423, 2.023, 8.361], [1.805, 4.212, 6.666], [0.62, 0.262, 8.742], [6.656, 0.465, 12.0], [3.784, 10.035, 8.064], [9.432, 7.019, 6.443], [6.34, 7.835, 6.911], [8.676, 9.24, 12.145], [9.798, 5.121, 10.135], [5.979, 7.321, 9.918], [2.856, 3.134, 12.919], [8.34, 2.939, 5.336], [7.462, 1.465, 7.678], [5.488, 6.436, 15.2], [3.467, 0.283, 10.475], [7.373, 1.305, 13.169], [10.044, 5.248, 11.736], [3.431, 4.605, 12.392], [3.541, 6.37, 7.089], [8.438, 3.956, 7.42], [7.828, 10.35, 9.787], [2.795, 9.296, 5.766], [8.626, 3.424, 16.669], [5.598, 9.187, 6.346], [0.712, 2.07, 14.201], [0.24, 7.899, 5.9], [2.159, 1.782, 13.529], [7.938, 3.202, 22.43], [1.65, 1.69, 19.817], [2.562, 6.471, 20.361], [6.928, 4.704, 20.081], [7.938, 10.203, 22.43], [4.099, 1.448, 22.927], [8.913, 6.694, 18.602], [1.434, 6.697, 24.022], [7.982, 1.45, 24.387], [10.466, 6.699, 22.628], [10.465, 3.199, 22.63], [8.227, 3.245, 20.236], [2.729, 4.948, 24.398], [1.434, 3.197, 24.022], [0.785, 9.672, 19.855], [3.433, 6.937, 18.701], [4.054, 1.401, 20.836], [7.981, 4.949, 24.385], [6.689, 3.196, 24.016], [3.559, 8.44, 20.799], [9.352, 4.948, 22.914], [2.903, 3.147, 20.26], [4.921, 0.815, 15.295], [7.95, 10.387, 20.244], [0.288, 1.447, 24.443], [9.161, 3.722, 18.25], [8.699, 9.947, 18.432], [5.542, 1.446, 24.448], [4.086, 2.852, 18.67], [6.972, 1.837, 19.501], [1.435, 10.196, 24.023], [0.287, 4.948, 24.444], [2.688, 6.701, 22.441], [4.899, 2.797, 15.266], [10.515, 5.29, 18.733], [9.367, 4.929, 20.759], [5.152, 1.183, 18.949], [10.464, 10.197, 22.631], [7.236, 2.954, 13.242], [3.603, 10.223, 18.71], [5.212, 10.197, 22.635], [6.688, 6.696, 24.016], [2.729, 1.451, 24.399], [5.541, 8.446, 24.448], [4.798, 8.465, 19.096], [9.352, 1.448, 22.915], [9.119, 1.452, 20.831], [2.687, 3.202, 22.439], [7.939, 6.701, 22.429], [7.848, 6.513, 20.334], [1.672, 4.608, 19.641], [2.729, 8.45, 24.396], [4.101, 8.447, 22.925], [8.803, 8.49, 20.719], [10.137, 8.457, 18.87], [5.541, 4.947, 24.447], [7.981, 8.449, 24.384], [0.674, 5.64, 17.014], [2.445, 10.435, 20.369], [9.607, 3.167, 13.615], [0.287, 8.446, 24.444], [5.212, 3.197, 22.635], [9.005, 1.295, 13.04], [6.689, 10.196, 24.017], [9.352, 8.447, 22.914], [0.731, 6.952, 19.754], [0.528, 8.635, 17.184], [6.164, 7.239, 19.777], [5.213, 6.696, 22.633], [4.099, 4.947, 22.926], [2.687, 10.203, 22.44], [3.876, 4.958, 20.842], [2.58, 7.344, 16.144], [1.098, 8.131, 13.936], [7.919, 10.377, 16.375], [8.765, 1.842, 16.519], [5.994, 4.35, 14.604], [5.224, 8.017, 17.232], [7.28, 8.424, 15.693], [6.047, 9.971, 19.804], [7.229, 4.176, 16.417], [5.709, 0.643, 17.087], [6.956, 4.127, 11.219], [10.234, 9.978, 13.326], [9.406, 6.981, 15.39], [0.238, 6.657, 12.1], [0.857, 0.848, 16.999], [2.993, 0.975, 14.65], [5.334, 5.104, 18.063], [9.614, 9.958, 15.222]]}, "run_times": ["melt and quench of 2 cells with the learned potential PET-MAD, 64 runs (162 atoms): 2,057 to 6,083 s each on 4 vCPUs (AMD EPYC, Intel Xeon).", "r²SCAN relaxation in VASP, 128 runs (162 atoms): 1,213 to 7,098 s each on 16 vCPUs (AMD EPYC, Intel Xeon).", "HSE06 single point in VASP, 4 runs (162 atoms): 1,849 to 2,240 s each on 16 vCPUs (AMD EPYC, Intel Xeon)."]}